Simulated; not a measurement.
{"formula": "CaCuAuSi2", "space_group": "I-4m2", "property": "relaxed structure and formation energy", "method": {"name": "r²SCAN", "program": "our DFT code", "known_error": "On alloys and other crystals with few anions or none in our tests, it missed measured formation enthalpies by 0.05 eV per atom and volumes by 1.5% on average. Its competing phases and elements may have used any of our builds. Put on one zero, their energies agreed within 0.13 meV per atom in nine of ten, but about one magnetic run in fifty ended in another state."}, "notes": ["A learned potential took the relaxation's first steps, and DFT finished it. No distortion of lower symmetry was looked for, except any that an order of spins or orbitals brings, so the crystal may be unstable against one.", "The values with spin–orbit coupling rest on a further run, with no atom moved. All the others leave it out. In our tests on six compounds, our DFT code and VASP differed by 0.01 eV per atom on average in the coupling's effect on the formation energy.", "The hull is built from a list of measured and predicted phases of these elements, in the same method. Most of those were relaxed by a learned potential and then loosely by DFT, which in a few left the potential's cell as it was.", "In our tests the cohesive energies of 22 transition metals missed by 0.4 eV per atom on average, and a compound carries its elements' errors in proportion.", "The states at the Fermi level are averaged over about 0.1 eV.", "The formation energy is relative to fcc Ca, fcc Cu, fcc Au and diamond Si.", "Our list of phases has no other structure of this formula, so none was compared."], "structure": {"cell": {"a": 4.159, "c": 10.086}, "sites": [["Ca", "2a", 0, 0, 0], ["Cu", "2c", 0, 0.5, 0.25], ["Au", "2d", 0, 0.5, 0.75], ["Si", "4e", 0, 0, 0.3846]], "relaxed_in": "r²SCAN", "before_relaxation": {"source": "a calculated one from the Open Quantum Materials Database", "space_group": "I-4m2", "cell": {"a": 4.178, "c": 10.157}, "sites": [["Ca", "2a", 0, 0, 0], ["Cu", "2c", 0, 0.5, 0.25], ["Au", "2d", 0, 0.5, 0.75], ["Si", "4e", 0, 0, 0.3855]]}}, "values": {"formation_energy_eV_per_atom": -0.476, "energy_above_hull_meV_per_atom": 1, "cohesive_energy_eV_per_atom": 4.22, "band_gap_eV": 0.0, "states_at_fermi_level_per_eV_per_atom": 0.26, "unenhanced_sommerfeld_coefficient_mJ_per_K2_per_mol_of_atoms": 0.62, "density_g_per_cm3": 6.79, "volume_Å3_per_atom": 17.45, "magnetic_order": "none", "formation_energy_with_spin_orbit_eV_per_atom": -0.492, "band_gap_with_spin_orbit_eV": 0.0, "states_at_fermi_level_with_spin_orbit_per_eV_per_atom": 0.27, "dimensions_of_bonding": 3, "is_polar": false, "nearest_neighbours_Å": {"Si–Si": 2.33, "Au–Si": 2.48, "Cu–Si": 2.48, "Ca–Si": 3.16}, "neighbours": {"Ca": "8 Si at 3.16 Å, 4 Cu at 3.27 Å and 4 Au at 3.27 Å", "Cu": "4 Si at 2.48 Å, 4 Au at 2.94 Å and 4 Ca at 3.27 Å", "Au": "4 Si at 2.48 Å, 4 Cu at 2.94 Å and 4 Ca at 3.27 Å", "Si": "1 Si at 2.33 Å, 2 Cu at 2.48 Å, 2 Au at 2.48 Å and 4 Ca at 3.16 Å"}, "lowest_mixture_of_other_formulas": [{"formula": "CaAuSi", "space_group": "Imm2", "share_of_atoms": 0.467, "formation_energy_eV_per_atom": -0.744, "structure_is_from": "OQMD"}, {"formula": "CaCu9Si4", "space_group": "I4/mcm", "share_of_atoms": 0.311, "formation_energy_eV_per_atom": -0.237, "structure_is_by_analogy": true}, {"formula": "CaAu2Si2", "space_group": "I4/mmm", "share_of_atoms": 0.111, "formation_energy_eV_per_atom": -0.51, "structure_is_from": "the Materials Project"}, {"formula": "Si", "share_of_atoms": 0.111}], "energy_above_that_mixture_meV_per_atom": 1}, "notes_on_the_results": {"notes": ["No lower state came from starting with parallel spins."]}, "run_times": {"relaxation_and_ground_state": ["The learned potential PET-MAD, first guess at the structure, which DFT may not use (5 atoms): 10 s on 4 vCPUs (AMD EPYC).", "Our DFT code, r²SCAN single point, 5 runs (5 atoms): from 9 s (400 k-points, light settings) to 14 s (400 k-points, spin-polarised, light settings) on 4 vCPUs, summing to 57 s.", "Our DFT code, r²SCAN relaxation (5 atoms, 512 k-points, 4 steps): 22 s on 4 vCPUs (Intel Xeon).", "Our DFT code, r²SCAN single point with band energies (5 atoms, 512 k-points, bands at 210 k-points): 33 s on 4 vCPUs (Intel Xeon).", "Our DFT code, r²SCAN single point with density of states (5 atoms, 243 k-points, 1,944-point k-mesh for the density of states): 19 s on 4 vCPUs (Intel Xeon).", "Our DFT code, r²SCAN+SOC single point with density of states (5 atoms, 243 k-points, 1,944-point k-mesh for the density of states): 20 s on 16 vCPUs (AMD EPYC).", "Together these used 15 vCPU-minutes."]}}